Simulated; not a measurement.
{"formula": "LiTaO3", "space_group": "R3m", "property": "phonon spectrum", "method": {"name": "harmonic phonons by finite displacements in r²SCAN", "program": "Our DFT code for the forces and phonopy 4.13 for the interpolation, with our own scripts for the force constants and sums", "known_error": "In our tests of r²SCAN, 11 of 136 crystals with a measured structure had an imaginary mode, and in 7 crystals whose lowest mode was at 20i to 73i cm⁻¹, VASP's lay within 9 cm⁻¹ of it."}, "notes": ["The force constants are from frozen waves at 8 distinct wavevectors, on a superlattice that is at least 13 Å across.", "The LO–TO splitting is from Born charges and ε∞ found by perturbation theory in our DFT code with r²SCAN.", "The optical frequencies at Γ are without the shift of the longitudinal modes.", "The zone's boundary is listed only where a wave doubles the cell.", "The dispersion's lines are in the reciprocal axes of the conventional cell, and run from Γ up to the wave that doubles the primitive cell. A point with * is interpolated, which is least sure for the lowest branches, and can make a real mode imaginary. At ζ = 0 the longitudinal modes have their shift for that direction.", "A negative frequency is an imaginary one.", "Wavevectors q are in the reciprocal axes of the conventional cell.", "The values leave out spin–orbit coupling.", "The remaining notes are on the crystal's structure and ground state.", "In a wide-gap oxide of Ti, V, Nb, Ta, Mo or W, the gap in r²SCAN is typically 0 to 15% below the measured edge of absorption, by our tests.", "With spin–orbit coupling a gap in r²SCAN is usually too narrow, so it needn't be nearer the real one than the gap without."], "caution": "Some of these results are doubtful; see the notes after them.", "values": {"has_imaginary_modes": true, "most_imaginary_frequency_cm-1": -141, "most_imaginary_at": "q = (0, 0, 3/2)", "highest_frequency_cm-1": 985, "optical_frequencies_at_gamma_cm-1": [164, 179, 179, 250, 250, 274, 296, 296, 377, 608, 608, 703], "highest_longitudinal_frequency_at_gamma_cm-1": 902, "frequencies_at_zone_boundary_cm-1": {"q = (0, 0, 3/2)": [-141, -121, -121, 211, 211, 229, 271, 271, 415, 432, 432, 453, 695, 695, 985], "q = (0, 1/2, 1)": [-119, 105, 155, 187, 196, 229, 311, 313, 349, 383, 399, 458, 620, 711, 955], "q = (1/2, 0, 1/2)": [37, 76, 190, 192, 216, 240, 262, 282, 310, 334, 359, 467, 593, 665, 921]}, "dispersion_cm-1": {"(ζ, 0, 0)": {"ζ = 0": [0, 0, 0, 164, 179, 219, 250, 274, 294, 296, 377, 395, 608, 703, 894], "ζ = 3/8*": [53, 99, 139, 173, 215, 220, 271, 299, 311, 322, 363, 430, 619, 703, 919], "ζ = 3/4": [35, 84, 87, 173, 211, 216, 249, 290, 377, 392, 398, 463, 651, 697, 956], "ζ = 9/8*": [-87, 24, 64, 189, 200, 221, 258, 274, 382, 404, 408, 473, 663, 690, 967], "ζ = 3/2": [-119, 105, 155, 187, 196, 229, 311, 313, 349, 383, 399, 458, 620, 711, 955]}, "(ζ, ζ, 0)": {"ζ = 0": [0, 0, 0, 164, 179, 219, 250, 274, 294, 296, 377, 395, 608, 703, 894], "ζ = 1/6*": [60, 88, 109, 176, 196, 245, 264, 279, 301, 313, 365, 419, 613, 705, 910], "ζ = 1/4": [78, 121, 128, 175, 191, 258, 272, 286, 314, 348, 363, 431, 617, 708, 925], "ζ = 1/3*": [78, 93, 146, 179, 190, 242, 287, 305, 332, 365, 385, 438, 619, 710, 939], "ζ = 1/2": [-119, 105, 155, 187, 196, 229, 311, 313, 349, 383, 399, 458, 620, 711, 955]}, "(0, 0, ζ)": {"ζ = 0": [0, 0, 0, 164, 179, 179, 250, 250, 296, 296, 348, 474, 608, 608, 902], "ζ = 3/8*": [45, 45, 106, 146, 182, 182, 265, 265, 320, 320, 350, 478, 624, 624, 912], "ζ = 3/4*": [58, 58, 77, 177, 198, 198, 263, 263, 365, 378, 378, 481, 658, 658, 946], "ζ = 9/8*": [-110, -78, -78, 207, 207, 213, 265, 265, 394, 419, 419, 471, 685, 685, 978], "ζ = 3/2": [-141, -121, -121, 211, 211, 229, 271, 271, 415, 432, 432, 453, 695, 695, 985]}}, "density_of_states": {"bin_width_cm-1": 50, "percent_of_modes": [1, 7, 6, 13, 8, 13, 7, 12, 6, 3, 0, 0, 5, 6, 2, 0, 0, 0, 5, 2], "percent_imaginary": 3.1}, "mean_frequency_cm-1": null, "zero_point_energy_meV_per_atom": null, "vibrational_entropy_J_per_K_mol_atoms": null, "isochoric_heat_capacity_J_per_K_mol_atoms": null}, "structure": {"cell": {"a": 5.509, "c": 7.002}, "sites": [["Li", "3a", 0, 0, 0], ["Ta", "3a", 0, 0, 0.3948], ["O", "9b", 0.1602, 0.8398, 0.1917]], "relaxed_in": "r²SCAN", "starting_structure": "a calculated one from the Alexandria database"}, "ground_state": {"method": "r²SCAN", "program": "our DFT code", "energy_above_hull_meV_per_atom": 105, "magnetic_order": "none"}, "notes_on_the_results": {"notes": ["There are imaginary modes at 2 of the 8 wavevectors that were calculated. The lowest calculated mode is 141i cm⁻¹ at q = (0, 0, 3/2). It has 100% of its kinetic energy on O, and moves the atoms mostly perpendicular to c. O moves furthest. So the crystal would distort at 0 K, unless zero-point motion prevents it. Heat can make such a structure stable, which harmonic phonons can't show.", "The sums over the modes don't count as values, since they need every mode to be real. With every imaginary mode, which is 3.1% of all, taken as a real one of the same size, the sums over the zone give a mean frequency of 351 cm⁻¹, a zero-point energy of 65.2 meV per atom, and at 298 K an entropy of 21.4 and a heat capacity of 19.3 J/(K·mol of atoms). The lowest gap in the spectrum runs from 482 to 593 cm⁻¹.", "The remaining notes are on the crystal's structure and ground state.", "The crystal lies 105 meV per atom above another structure of this formula, a measured one (COD 2101846) in space group R3c."]}, "run_times": {"this_property": ["Our DFT code, r²SCAN single point, 65 runs: from 4 s (5 atoms, 128 k-points) to 21 s (20 atoms, 32 k-points) on 4 vCPUs (Intel Xeon), summing to 13 min.", "Our DFT code, r²SCAN DFPT permittivity and Born charges with their ground state (5 atoms, 128 k-points, further k-points of its own for the field's response): 13 s on 4 vCPUs (Intel Xeon).", "phonopy, phonon spectrum and thermal properties from given force constants (5 atoms): 3 s on 4 vCPUs (Intel Xeon).", "phonopy, phonon density of states from given force constants (5 atoms): 2 s on 4 vCPUs (Intel Xeon).", "phonopy, phonon dispersion from given force constants (5 atoms): 1 s on 4 vCPUs (Intel Xeon).", "Together these used 53 vCPU-minutes."]}}